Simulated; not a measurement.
{"material": "amorphous Si₆₈Al₃₂ oxide", "nominal_atomic_percent": {"Al": 11.27, "O": 64.79, "Si": 23.94}, "how_its_cells_were_made": "The learned potential PET-MAD-S 1.6 cooled 6 melts of about 100 atoms (starting temperature 4000 to 4500 K) at 89 to 98 K/ps, with its pressure corrected to DFT's, to 45% of their starting temperature, and then to 300 K in a few ps. VASP, in r²SCAN+rVV10 without spin, then relaxed each glass's atoms and volume at 0 K. Springs kept the hot anions from pairing. So fast a quench leaves more disorder than a real glass has, and the composition may really crystallise or unmix.", "cell": "Number 1 of 6. One cell's values scatter about the glass's.", "atoms_in_the_cell": {"Al": 12, "O": 66, "Si": 24}, "structure": {"method": "A learned potential's quench, last relaxed in r²SCAN+rVV10 by our DFT code.", "cubic_cell_side_angstrom": 11.142, "positions_angstrom": {"Al": [[1.27, 4.13, 7.0], [8.44, 3.82, 2.77], [9.69, 8.46, 6.35], [10.38, 6.55, 8.94], [2.93, 2.25, 8.81], [4.61, 8.27, 3.11], [8.36, 2.7, 0.23], [8.69, 8.44, 10.57], [6.92, 1.43, 3.11], [11.06, 2.35, 9.52], [0.86, 9.24, 7.51], [1.07, 10.96, 10.07]], "O": [[2.96, 0.71, 4.87], [9.88, 9.69, 10.62], [0.37, 5.84, 3.39], [7.86, 10.87, 9.57], [11.08, 3.31, 7.92], [0.75, 5.85, 9.44], [10.69, 7.88, 7.71], [7.81, 2.44, 1.97], [5.48, 5.53, 5.12], [7.77, 8.86, 0.83], [7.85, 8.0, 9.12], [9.23, 2.97, 9.49], [7.38, 1.94, 4.71], [10.12, 7.37, 4.84], [5.33, 7.61, 11.13], [1.03, 0.71, 6.65], [9.7, 1.2, 5.67], [7.29, 5.96, 0.12], [10.74, 9.89, 6.18], [2.6, 4.09, 8.35], [8.62, 3.26, 6.78], [3.43, 1.44, 7.41], [9.39, 3.52, 4.21], [5.49, 10.15, 10.79], [7.6, 11.07, 2.6], [2.76, 6.02, 2.22], [3.65, 8.81, 1.46], [1.67, 1.49, 9.67], [1.11, 8.01, 1.81], [1.32, 9.67, 9.04], [2.16, 9.92, 3.12], [5.58, 0.96, 9.29], [2.58, 1.16, 2.34], [1.96, 3.02, 5.89], [3.59, 6.76, 6.52], [2.3, 9.09, 6.61], [6.75, 2.92, 10.69], [9.34, 5.37, 8.22], [0.49, 0.42, 4.09], [1.58, 10.36, 0.5], [9.06, 4.32, 1.01], [4.92, 4.7, 7.38], [9.12, 1.13, 0.27], [0.52, 5.46, 6.15], [4.05, 8.56, 4.65], [6.1, 7.12, 7.26], [5.6, 6.9, 2.94], [10.6, 0.6, 9.46], [6.03, 9.62, 8.2], [8.41, 8.8, 3.38], [0.39, 3.49, 10.71], [4.39, 3.08, 9.51], [9.1, 6.57, 2.2], [4.44, 1.69, 0.45], [5.19, 1.5, 2.93], [2.66, 4.78, 11.05], [0.46, 5.68, 0.9], [4.95, 5.63, 9.66], [6.97, 4.67, 3.02], [9.58, 6.83, 10.7], [7.74, 6.56, 4.52], [3.48, 3.48, 2.18], [8.05, 8.73, 6.6], [1.68, 7.42, 4.81], [5.81, 9.31, 2.2], [4.99, 5.15, 1.01]], "Si": [[8.76, 2.5, 5.31], [6.4, 5.87, 3.86], [0.45, 6.42, 4.89], [7.01, 8.35, 7.78], [11.01, 0.31, 5.6], [5.07, 6.09, 6.56], [9.43, 3.78, 8.07], [1.18, 6.42, 2.11], [3.46, 4.83, 1.34], [6.26, 10.65, 9.41], [2.05, 0.32, 3.6], [8.81, 5.9, 0.71], [4.18, 4.55, 8.77], [3.98, 1.95, 2.02], [2.95, 8.01, 5.68], [5.7, 6.05, 11.05], [7.53, 9.56, 2.25], [5.15, 9.01, 0.68], [1.05, 4.92, 10.73], [2.42, 1.5, 6.18], [2.02, 9.34, 1.62], [5.44, 2.13, 10.4], [8.86, 7.28, 3.65], [9.3, 0.02, 10.31]]}}, "density": {"method": "The volume that VASP's r²SCAN+rVV10 gave after the learned potential's quench.", "known_error": "It was 4% from the measured density (root mean square) in 45 oxide glasses and dense films.", "g_per_cm3": 2.47}, "thermal_conductivity": {"method": "Calculated by the harmonic theory of Allen and Feldman, in r²SCAN+rVV10 without spin, by our plane-wave PAW DFT code. That relaxed the cell's atoms again at its volume, to 0.003 eV/Å, and found its force constants by perturbation theory, at 500 eV and Γ. They were interpolated to 4×4×4 wavevectors, with the long-ranged forces of the Born charges. A mode's diffusivity sums its couplings to the others by the heat flux, and we gave that sum's delta function a Gaussian's standard deviation of 1.5 meV, which is four spacings of the lower half of the modes. The modes have Bose–Einstein statistics, and the structure is frozen at every temperature. Anharmonicity, the long free paths of sound waves, any electrons' heat and a film's interfaces are left out.", "known_error": "It usually reads low, and it failed its check on films. For about 55 bulk oxide glasses at room temperature, it gave a median 0.8 of the measured value, and 0.65 to 1.1 for eight in ten. About a quarter of those were measured as diffusivities, which we multiplied by our own heat capacities. For 19 oxide and nitride films the median was 0.8 too, but that range was 0.5 to 1.6, and it predicted the changes between one laboratory's films no better than assuming none. In–Zn and In–Ga–Zn oxides read 0.45 to 0.75, and no oxide of Hf or Zr could be checked. Other temperatures are nearly unchecked, and the cold values can be much lower still, as Si₃N₄'s was at 100 K.", "at_300_k_w_per_m_k": 0.962, "along_x_y_and_z_at_300_k_w_per_m_k": [0.869, 1.08, 0.941], "by_temperature_w_per_m_k": {"100 K": 0.453, "150 K": 0.647, "200 K": 0.786, "250 K": 0.887, "300 K": 0.962, "400 K": 1.07, "500 K": 1.13, "600 K": 1.17}}, "dielectric_response": {"method": "Perturbation theory in r²SCAN+rVV10 by our DFT code, on a shifted 2×2×2 mesh, with the ions' part from the harmonic modes at Γ. One soft mode can dominate that part in a cell.", "known_error": "These weren't themselves checked against measurements. In 356 oxide cells both constants were a median 2% above those of a method in VASP, whose static constant erred by about 25% against measured oxides. That one was 1.6 to 1.8 times too high for five of nine films with much La or Zr, and only 0.4 to 0.6 of the four highest measured constants, those of Nb₂O₅, SrTa₂O₆, LaLuO₃ and a bismuth borate.", "electronic_dielectric_constant": 2.34, "static_dielectric_constant": 5.07, "mean_born_charges_e": {"Al": 2.7, "O": -1.65, "Si": 3.2}}, "run_times": ["r²SCAN+rVV10 relaxation, perturbation theory with a field and Allen–Feldman sums in our DFT code (102 atoms): 419 s on 16 vCPUs (AMD EPYC)."]}